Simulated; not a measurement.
{"formula": "FeBrCl2", "space_group": "Imma", "property": "band gap", "method": {"name": "HSE06, without phonons or spin–orbit coupling", "program": "dft", "known_error": "In our tests on 44 magnetic insulators of 3d metals, HSE06 missed the measured gap, mostly an edge of absorption, by 0.7 eV on average, and was usually too wide."}, "notes": ["Whether the gap is direct is judged in the zone of the magnetic cell, which is twice as large as the crystal's primitive cell and folds its bands.", "The remaining notes are on the crystal's structure and ground state.", "r²SCAN+U+rVV10 can choose the wrong magnetic order, or give one to a crystal that really has none."], "caution": "The crystal's structure or ground state is in some doubt; see the notes after the results.", "structure": {"cell": {"a": 6.686, "b": 10.129, "c": 6.138}, "sites": [["Fe", "4e", 0, 0.25, 0.1548], ["Br", "4e", 0, 0.25, 0.7804], ["Cl", "8g", 0.25, 0.0935, 0.25]], "relaxed_in": "r²SCAN+U+rVV10 (U = 2.5 eV on Fe)", "starting_structure": "a calculated one from the Alexandria database"}, "values": {"band_gap_eV": 1.76, "gap_type": "direct", "least_direct_gap_eV": 1.76, "sizes_of_the_largest_moments_within_atomic_spheres_μB": {"Fe": 3.96, "Br": 0.22, "Cl": 0.18}}, "ground_state": {"method": "r²SCAN+U+rVV10", "program": "dft", "energy_above_hull_meV_per_atom": 67, "band_gap_eV": 1.01, "magnetic_order": "antiferromagnetic"}, "notes_on_the_results": {"notes": ["The remaining notes are on the crystal's structure and ground state.", "The crystal's relaxation moved far from the starting structure.", "The crystal's relaxation began in space group C2/c with 8 atoms in the primitive cell, and ended within 0.03 Å of the higher symmetry of space group Imma.", "In its magnetic order, a distortion strains the crystal by up to 0.3%, which is averaged out in the structure that is given."]}, "run_times": {"this_property": ["HSE06 single point with band energies (16 atoms, 18 k-points, bands at 6 k-points, spin-polarised): 80 s on 16 vCPUs (Intel Xeon)."]}}